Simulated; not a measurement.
{"formula": "SrZnF4", "space_group": "I4_1/a", "property": "surface energy and band edges", "of": {"face": "(1 1 2)", "termination": "F, with 2 F at 0.51 Å beneath it as cut"}, "method": {"name": "r²SCAN on a slab, with HSE06 for the band edges that are marked so", "program": "dft", "known_error": "In our tests on ten faces, ionisation energies were on average 0.4 eV off in HSE06 and 0.8 in r²SCAN, and up to 1.1 and 1.7 too low (MgO), and seven faces' affinities 0.3 and 0.4 eV off on average, and up to 0.9 and 1.2; the surface energy is untested."}, "notes": ["The band edges are the crystal's own, and leave out the face's states in the gap.", "The cut breaks 7.4 Sr–F (2.48 to 2.50 Å) and 3.7 Zn–F (1.92 Å) bonds per nm², for the two new faces together.", "The slab is bare and stoichiometric. A learned potential (PET-OMat) chose its cut and starting positions, from which r²SCAN relaxed it, with its middle held. A reconstruction may have been missed.", "The remaining notes are on the crystal's structure and ground state.", "The gap of a halide in r²SCAN is typically 25 to 35% too narrow, by our tests."], "structure": {"origin_choice": 2, "cell": {"a": 5.445, "c": 11.635}, "sites": [["Sr", "4a", 0, 0.25, 0.125], ["Zn", "4b", 0, 0.25, 0.625], ["F", "16f", 0.1638, -0.0036, 0.7103]], "relaxed_in": "r²SCAN", "starting_structure": "a measured one from the Crystallography Open Database", "slab": {"atoms": 72, "thickness_A": 19.3, "surface_cell": {"a": 6.98, "b": 7.7, "gamma": 90.0}}}, "values": {"surface_energy_J_per_m2": 0.58, "ionisation_energy_eV": 8.93, "electron_affinity_eV": 3.02, "ionisation_energy_hse06_eV": 10.2, "electron_affinity_hse06_eV": 2.59, "gap_at_face_eV": 5.03, "filled_surface_states_above_valence_top_eV": 0.88, "tensile_surface_stress_averaged_over_directions_N_per_m": 0.7, "outer_atoms_move_out_from_slab_middle_A": {"F": 0.03}}, "ground_state": {"method": "r²SCAN", "program": "dft", "energy_above_hull_meV_per_atom": 17, "magnetic_order": "none"}, "run_times": {"this_property": ["The learned potential PET-OMat, first guess at the structure, which DFT may not use (12 atoms): 11 s on 4 vCPUs (AMD EPYC).", "The learned potential PET-OMat, screening and relaxations of candidate slabs, 3 runs (at most 128 atoms): from 1.8 min (1 face) to 6.4 min (12 faces) on 16 vCPUs, summing to 10 min.", "r²SCAN relaxation in a fixed cell, 8 runs (9 k-points, cell with vacuum): from 9 s (24 atoms, 5 steps) to 43 s (60 atoms, 7 steps) on 16 vCPUs (AMD EPYC), summing to 3.4 min.", "r²SCAN single point, 7 runs: from 11 s (12 atoms, 72 k-points) to 28 s (24 atoms, 16 k-points, cell with vacuum) on 4 vCPUs (AMD EPYC), summing to 2.1 min.", "r²SCAN single point, 8 runs (cell with vacuum): from 12 s (48 atoms, 4 k-points) to 28 s (72 atoms, 9 k-points) on 16 vCPUs (AMD EPYC), summing to 2.5 min.", "r²SCAN single point with band energies, 4 runs (cell with vacuum): from 28 s (36 atoms, 16 k-points, bands at 38 k-points) to 68 s (60 atoms, 12 k-points, bands at 29 k-points) on 16 vCPUs (AMD EPYC), summing to 3.3 min.", "r²SCAN single point with band energies, 2 runs (12 atoms, bands at 1 k-point): 7 s (32 k-points) and 7 s (4×4×4 k-mesh) on 4 vCPUs (AMD EPYC).", "HSE06 single point with band energies (12 atoms, 32 k-points, bands at 1 k-point): 11 s on 16 vCPUs (AMD EPYC).", "HSE06 single point, 4 runs (cell with vacuum): from 26 s (24 atoms, 9 k-points) to 47 s (48 atoms, 4 k-points) on 16 vCPUs (AMD EPYC), summing to 2.5 min.", "Together these used 6.0 vCPU-hours.", "These runs were for 4 cuts of its faces together."]}}